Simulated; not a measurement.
{"what": "The passage of one Nb atom through monolayer 1T-PtSe₂ with one Pt vacancy.", "series": ["Metals through monolayer 1T-PtSe₂ with one Pt vacancy (the metal changes)", "Nb through openings in monolayer 1T-PtSe₂ (the opening changes)", "Nb through sheets with one metal vacancy (the sheet changes)"], "method": "Plane-wave PAW DFT in our DFT code, with a smooth cutoff about 570 eV, Gaussian smearing of 0.01 eV, a dipole correction and a search for lower electronic states at each minimum and top. Structures, and every value that names no other method, are from r²SCAN+rVV10 on Γ alone, at its own lattice constant. The values of HSE06+rVV10, rev-vdW-DF2, RPBE are single points at those structures, and not their own minima or saddles. HSE06's rVV10 has our DFT code's own fitted damping. RPBE has no dispersion. Each value under energies includes the change that r²SCAN+rVV10 gave on a Γ-centred 3×3 k-mesh. The periodic cell is neutral, with one guest, and the sheet free-standing, with no substrate, metal film or field. Energies are static, with no zero-point or thermal terms, and with collinear spin and no spin–orbit coupling.", "search": "The learned potential PET-MAD-S 1.6 proposed the structures: it dropped the atom on up to ten spots of each face (or of one, where they're alike) and put it at 16 random places in the sheet, all within 2.7 Å of the defect's middle, and relaxed 5 ways through, of which 1 had its minima relaxed in DFT. The minima and tops given here were then relaxed in r²SCAN+rVV10, with every atom free and the cell fixed, the tops by a climbing elastic band. The atom was also dropped into the widest channel in r²SCAN+rVV10 itself. The path is the lowest over all those hops, which may be joined through copies by symmetry. Hops that looked far lower than the highest weren't climbed. No path was tried on which the atom stays behind in place of one of the sheet's, so a lower route may exist. In the empty opening one Se has moved into the Pt site. If no minimum had that Se back and the guest on that site, one was started so.", "lab_check": "The barriers are unchecked, as we found no measured one for a metal's passage through a known opening. Against related measurements, mostly on supported sheets or bulk crystals, r²SCAN+rVV10 missed two of our marks. Taking a top under the free atom's energy plus 0.3 eV as passable, it gave 4 of 5 reported outcomes (3 of them inferred with DFT's help), but not the only one that was blocked, Au at bilayer silica. For K on graphene it gave a binding 46% (0.46 eV) stronger, and a height just over 7% lower, than those on graphite, against marks of 25% and 7%. It met our marks on 6 bond lengths in graphene's holes (1.2% off on average; 4 are EXAFS fits of N-doped carbon powders) and on adatoms' sites and magnetism (5 of 6 right, but not Co's site).", "known_errors": "The search can miss a lower path or minimum. A second one, with other random starts and twice the effort, moved 5 of 58 random cases' barriers by over 0.1 eV: one down by 0.4 eV (53%), and four up by 8 to 14%. Another learned potential led DFT to a barrier over 0.1 eV lower in 2 of 27 (by 4 to 5%), and to such a deeper minimum in 1 of 28 (by 7% of its binding). Cells about twice as large moved 10 barriers by 0.05 eV on average (1.5% of their mean, but 45% of the smallest), and their binding energies by up to 7%, though the cases that depend most on the k-mesh weren't among them. In 4 cases VASP, on the same structures, differed by up to 0.02 eV in the barrier (at most 8%) and up to 0.13 eV in the binding energy (29% of that one).", "definitions": "A minimum counts if the guest has pulled none of the sheet's atoms from its place and lies within 3.5 Å of the defect's axis, or else only where no other was found. A landing is the lowest such one that an atom dropped from that side relaxed into, which can lie within the sheet, or at which the proposed paths stopped at over 1.8 Å from the middle on that side, if the way from there has the same top. A barrier is the path's top over that landing, so it leaves out the energy to get away again afterwards. The binding energy is the free atom's and the empty sheet's, less that of the deepest minimum that counts, which needn't lie on the path. A height is over the sheet's middle plane, as that lies about the atom. The solid metal is bcc Nb. Here the atoms also count as in their places if all are within 1 Å of their sites in the perfect lattice, though moves and changed bonds count from the rebuilt empty opening.", "doubts": ["Some of these results are doubtful; see the notes after them."], "empty_sheet": {"cell": "Se32Pt15", "unstrained_lattice_constant_A": 3.684, "faces_are_alike": false, "widest_straight_channel_radius_to_the_nuclei_A": 1.81, "cell_moment_muB": {"r²SCAN+rVV10": 0.0, "HSE06+rVV10": 0.0, "rev-vdW-DF2": 0.0, "RPBE": 0.0}, "highest_filled_and_lowest_empty_level_from_the_upper_vacuum_eV": {"r²SCAN+rVV10": [-5.44, -4.6], "HSE06+rVV10": [-5.63, -4.49]}, "about": "This is the lowest form that was found from starts near the plain cut. One whose atoms have hopped to other sites could be lower.", "largest_move_as_the_opening_relaxed_A": 2.25, "rebuilt": "Its lowest form that was found, which is used here, has moved one Se from a height of -1.3 to -0.2 Å."}, "free_atom_moment_muB": {"r²SCAN+rVV10": 5.0, "HSE06+rVV10": 5.0, "rev-vdW-DF2": 5.0, "RPBE": 5.0}, "outcome": "From above the atom relaxes as far as it does from below, so no barrier was found on the way in. What holds it back is the depth of its minimum. Another drop stopped further out, at a height of 2.4 Å and 6.2 eV higher in r²SCAN+rVV10, and the hop in from there wasn't climbed. From below, another drop stopped further out, at a height of -1.2 Å and 5.0 eV higher in r²SCAN+rVV10, and the hop in from there wasn't climbed.", "energies": {"barrier_from_above_eV": {"r²SCAN+rVV10": 0.0}, "barrier_from_below_eV": {"r²SCAN+rVV10": 0.0}, "binding_energy_eV": {"r²SCAN+rVV10": 10.99, "HSE06+rVV10": 11.23, "rev-vdW-DF2": 10.83, "RPBE": 9.85}, "deepest_minimum_over_the_solid_metal_eV": {"r²SCAN+rVV10": -4.22}}, "agreement": {"binding_energy": "The 4 functionals span 1.38 eV (13% of r²SCAN+rVV10's value), and agree on the sign."}, "landing_from_above": {"height_A": 0.02, "nearest_neighbours_A": {"Se": [2.49, 2.53, 2.53, 2.74, 2.74, 2.83]}, "guest_hirshfeld_moment_muB": 0.62, "guest_bader_charge_e": 1.68, "sheet_bonds_opened": ["Se–Se from 2.60 to 3.37 Å", "Se–Se from 2.61 to 5.20 Å", "Se–Se from 2.68 to 3.85 Å", "Se–Se from 2.68 to 3.70 Å", "Se–Se from 2.60 to 3.53 Å"], "sheet_bonds_made": ["Pt–Se from 3.55 to 2.51 Å", "Pt–Se from 3.55 to 2.51 Å"], "largest_move_of_a_sheet_atom_A": 2.24, "cell_moment_muB": {"r²SCAN+rVV10": 1.0, "HSE06+rVV10": 1.0, "rev-vdW-DF2": 1.0, "RPBE": 1.0}, "highest_filled_and_lowest_empty_level_from_the_upper_vacuum_eV": {"r²SCAN+rVV10": [-5.06, -4.51], "HSE06+rVV10": [-5.46, -4.33]}}, "structures": {"about": "Cartesian positions in Å, from r²SCAN+rVV10, of the guest and of 24 of the sheet's atoms about its way.", "cell": [[14.737, 0.0, 0.0], [-7.368, 12.763, 0.0], [0.0, 0.0, 17.0]], "empty": ["Se 1.89 -1.15 1.36", "Se 0.00 -0.21 -0.15", "Pt -1.84 3.14 -0.05", "Se 0.00 2.02 1.21", "Se -1.96 1.08 -1.46", "Se -1.82 5.26 1.28", "Se -3.68 4.21 -1.35", "Pt 1.82 -3.24 0.06", "Pt 3.67 -0.04 -0.03", "Se 3.62 -2.17 -1.35", "Pt 1.84 3.14 -0.05", "Se 3.67 2.09 1.30", "Se 1.96 1.08 -1.46", "Se 1.82 5.26 1.28", "Se 0.00 4.22 -1.39", "Se -5.50 -1.11 1.29", "Se 3.68 4.21 -1.35", "Pt -3.67 -0.04 -0.03", "Se -1.89 -1.15 1.36", "Se -3.62 -2.17 -1.35", "Se -3.67 2.09 1.30", "Se -5.51 1.01 -1.34", "Pt -1.82 -3.24 0.06", "Se 0.00 -4.28 1.34"], "landing_from_above": ["Nb -0.42 0.24 0.02", "Se 1.76 -1.02 1.30", "Se -0.03 -2.12 -1.33", "Pt -1.81 3.14 -0.02", "Se 0.04 2.25 1.49", "Se -2.01 1.16 -1.66", "Se -1.83 5.26 1.30", "Se -3.65 4.24 -1.32", "Pt 1.81 -3.16 0.01", "Pt 3.64 0.01 0.01", "Se 3.66 -2.11 -1.32", "Pt 1.86 3.21 0.02", "Se 3.69 2.13 1.33", "Se 1.82 1.09 -1.33", "Se 1.85 5.33 1.33", "Se 0.02 4.25 -1.33", "Se -5.47 -1.05 1.30", "Se 3.71 4.25 -1.34", "Pt -3.63 0.00 -0.02", "Se -1.93 -1.16 1.49", "Se -3.67 -2.15 -1.33", "Se -3.65 2.11 1.32", "Se -5.50 1.04 -1.32", "Pt -1.85 -3.21 0.02", "Se 0.00 -4.26 1.33"]}, "notes_on_the_results": {"doubts": ["The finer k-mesh moved r²SCAN+rVV10's binding energy from 10.68 to 10.99 eV, so it probably depends on the cell's size too."]}, "run_times": ["relaxation with r²SCAN+rVV10 in our DFT code (3 atoms): 9 s on 8 vCPUs (AMD EPYC).", "starting structures, relaxed by the learned potential PET-MAD-S 1.6 (47 atoms): 36 s on 4 vCPUs (AMD EPYC).", "r²SCAN+rVV10 relaxations in our DFT code, with searches for lower electronic states, 37 runs (47 to 48 atoms): 65 to 1,279 s each on 16 vCPUs (AMD EPYC, Intel Xeon).", "a search for resting places and paths, by the learned potential PET-MAD-S 1.6 (48 atoms): 1,148 s on 8 vCPUs (Intel Xeon).", "single points in our DFT code, with searches for lower electronic states, by r²SCAN+rVV10, rev-vdW-DF2, RPBE, 4 runs (1 to 48 atoms): 139 to 817 s each on 16 vCPUs (AMD EPYC, Intel Xeon).", "HSE06+rVV10 single point in our DFT code, started from r²SCAN+rVV10's, with searches for lower electronic states, 2 runs (48 atoms): 32 s each on one H100.", "HSE06+rVV10 single point in our DFT code, started from r²SCAN+rVV10's, with searches for lower electronic states, 2 runs (1 to 47 atoms): 48 to 75 s each on one H200.", "r²SCAN+rVV10 relaxation of the solid metal in our DFT code (1 atoms): 19 s on 8 vCPUs (Intel Xeon)."]}